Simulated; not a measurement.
{"fragment": "Co(acac)3", "formula": "CoC15H21O6", "covered_by": "Si*, 24 in the cell, or 16.1 a nm²", "abbreviations": {"acac": "acetylacetonate, C5H7O2"}, "face": "CoSi₂(111)", "about": "Part of a network of reactions for the thermal atomic layer deposition of CoSi2 on itself. The slab was cut from the crystal at rev-vdW-DF2's lattice (a = 5.349 Å), and is 10.7 Å thick, with its lowest 50% of atoms held and Si outermost. In rev-vdW-DF2 it had the lowest surface energy of 18 endings of 9 low-index faces that aren't polar, each in its smallest cell, at chemical potentials midway between those of the film's equilibria with its two neighbouring solids. In rev-vdW-DF2's tests of this slab with Cl, CO and an adatom, a finer k-mesh than the energies' moved an energy of adsorption by up to 0.02 eV (1.6%), a wider cell (where the site was the same) by 0.01 eV (1.2%), and more held layers by 0.09 eV (7.5%), where the percentages are of those energies' mean size.", "method": "Plane-wave PAW DFT in our DFT code. rev-vdW-DF2 made the structures and vibrations, from starts that learned potentials proposed, and r²SCAN+rVV10, optB88-vdW and RPBE are single points on those structures. optB88-vdW is close kin to rev-vdW-DF2, so their agreement shows little. RPBE has no dispersion, so it binds large fragments too weakly, to the slab and to each other. A star marks what is adsorbed. Energies are electronic, with no zero-point energy unless they say so. PET-MAD ran with D3 dispersion. The slab is Co48Si96, with its lowest 72 atoms held, in a cell of 1.49 nm² by 35 Å, with a dipole correction. Its k-mesh is 2×2 shifted for structures and 3×3 shifted for energies, which are extrapolated from a Gaussian smearing of 0.2 eV. Each energy had a search for lower electronic states. rev-vdW-DF2's also tested for a magnet, and the other methods have spin only where it found one. In a bond or a structure the slab's atoms are marked (s) and the layer's (l), and z is from the slab's highest atom under the layer alone. Atoms count as bonded within 1.22 times the sum of their covalent radii plus 0.1 Å, and hollows of different stacking aren't told apart. Wavenumbers are with the slab held still, so by the reduced mass the stretch of a bond to one of its atoms is too low, by up to about half where that atom is much the lighter. The layer is held still too, so the stretch of a heavy atom's bond to one of its light atoms can be several times too low. The layer serves as the surface. Its atoms stay near their places in the lowest arrangement found in which all touch the slab, and none of the slab's moves by over about 1.8 Å. Each energy is taken against that layer alone. Whatever the equation names is added to the whole layer. Whether such a layer would form, or last at a process's temperature, isn't tested here.", "the_layer_alone_in_rev-vdW-DF2": {"copies_by_their_bonds": {"Si to 1 Si": 12, "Si to 1 Co and 3 Si": 12}, "contacts_of_bonding_length_between_copies": {"Si–Si": 36}}, "known_errors": ["Against 9 binding energies of H, O and small molecules on Ru, Rh and Ir, derived from measurements, the mean absolute error was 0.33 eV (29% of the mean size) in rev-vdW-DF2, 0.49 (43%) in r²SCAN+rVV10, 0.33 (29%) in optB88-vdW and 0.29 (25%) in RPBE. In rev-vdW-DF2, all of them were too strong. RPBE's error is mostly that of NH₃ and two alkanes, which it binds too weakly or not at all. In rev-vdW-DF2, 7 differences between them of over 0.2 eV (0.61 on average) were 25% off, and 100% had the right sign. So rev-vdW-DF2 missed our pass mark (0.2 eV and 25%, with differences under 50% off and 85% right in sign). Trends between faces are barely tested. No measured case had a halogen, a precursor or a large ligand, or was on Mo or a compound.", "In all 26 whole reactions that were checked against tabulated enthalpies (of metal halides, carbonyls and RuO₄), all four methods put the way from the gaseous precursor to the film too far uphill, by a mean 1.6 to 1.9 eV a molecule (47% to 57% of the mean size). Their spread doesn't show this error, and how it's shared among the steps is unknown.", "That check is of clean faces. Among spectators only two values were checked, water's binding among O on Ru and CO's barrier to burning among O on Rh (with 0.44 of a layer, against the measured 0.5), and the mean absolute error was 0.18 eV (20% of the mean size) in rev-vdW-DF2, 0.33 (37%) in r²SCAN+rVV10, 0.18 (21%) in optB88-vdW and 0.27 (30%) in RPBE. These are too few for a pass.", "A lower arrangement may exist. A fragment that is no step's reactant has seldom had such a start.", "Of 161 random states and tops on covered faces, a search twice as long from another seed found one lower by over 0.1 eV for 29 (18%), by 1.12 eV at most, and only a higher one for 25. It found one for 1 of the 2 that had none.", "In 14 random cases with no spin in the narrower cells, VASP's r²SCAN+rVV10 gave the saddles' heights over their two ends within 0.008 eV of this program's on average (1.0% of their mean size), and 0.04 eV at worst."], "search": "The learned potential PET-MAD relaxed 112 starts, and then 96 changes to the lowest. The starts brought the free molecule down onto the layer, so a lower form may lie behind a barrier. Another learned potential relaxed the lowest again, with more starts. DFT relaxed 5 of the proposed structures. The given state is from one that was taken from the path of a step.", "reaction": "Co(acac)3(g) → Co(acac)3*", "its_energy_eV": {"covered": {"rev-vdW-DF2": -1.67, "r²SCAN+rVV10": -2.28, "optB88-vdW": -1.95, "RPBE": 1.2, "range": "3.48 eV, 196% of their mean size (0.61 eV without RPBE)", "signs": "differ, but only by RPBE's"}, "clean": {"rev-vdW-DF2": -0.93, "r²SCAN+rVV10": -1.28, "optB88-vdW": -1.08, "RPBE": 1.53}}, "rise_from_the_clean_face_eV": {"rev-vdW-DF2": -0.74, "r²SCAN+rVV10": -1.01, "optB88-vdW": -0.87, "RPBE": -0.33, "range": "0.68 eV, 92% of their mean size (0.27 eV without RPBE)", "signs": "agree"}, "in_rev-vdW-DF2": {"bonded": "C to 1 Si (×3); O to 1 Si (×3)", "bonded_on_the_clean_face": "C to 1 Si; C to 1 Co; O to 1 Si", "bonds_to_the_slab_Å": {"C6–Si(l)": [2.03], "O7–Si(l)": [1.77], "O15–Si(l)": [1.68], "C20–Si(l)": [2.02], "O21–Si(l)": [1.81], "C22–Si(l)": [2.04]}, "own_bonds_Å": {"C2–C6": 1.53, "Co1–O7": 2.15, "C6–O7": 1.46, "C6–C8": 1.5, "C8–C10": 1.35, "C10–C11": 1.49, "C10–O15": 1.38, "C16–C20": 1.53, "Co1–O21": 1.94, "C20–O21": 1.46, "C20–C22": 1.54, "C22–C24": 1.48, "C24–C25": 1.5, "Co1–O29": 1.91, "C24–O29": 1.25, "C30–C34": 1.5, "Co1–O35": 1.84, "C34–O35": 1.29, "C34–C36": 1.4, "C36–C38": 1.4, "C38–C39": 1.5, "Co1–O43": 1.84, "C38–O43": 1.29}, "bader_charge_e": -3.3, "bader_charges_e": {"Co1": 1.2, "C2": 0.01, "C6": -0.04, "O7": -1.26, "C8": -0.03, "C10": 0.49, "C11": 0.04, "O15": -1.37, "C16": 0.01, "C20": -0.06, "O21": -1.23, "C22": -0.5, "C24": 0.83, "C25": -0.01, "O29": -1.09, "C30": 0.01, "C34": 0.73, "O35": -1.09, "C36": -0.06, "C38": 0.72, "C39": 0.03, "O43": -1.08}, "work_function_eV": {"the_layer_alone": 5.13, "with_it": 3.67}, "moment_of_the_cell_μB": 0.99, "structure_Å": "Co1 0.00 0.00 5.77; C2 1.14 -3.32 5.15; H3 2.07 -2.96 4.69; H4 1.07 -2.91 6.18; H5 1.19 -4.42 5.22; C6 -0.09 -2.90 4.34; O7 -0.07 -1.45 4.19; C8 -1.32 -3.37 5.05; H9 -1.14 -4.19 5.75; C10 -2.60 -2.95 5.00; C11 -3.69 -3.47 5.88; H12 -4.51 -3.88 5.26; H13 -3.32 -4.26 6.54; H14 -4.11 -2.65 6.48; O15 -3.05 -1.95 4.16; C16 -0.01 2.99 5.35; H17 -0.27 2.49 6.30; H18 -0.39 4.02 5.38; H19 1.09 3.02 5.27; C20 -0.60 2.26 4.13; O21 0.00 0.94 4.07; C22 -2.13 2.10 4.25; H23 -2.60 3.08 4.46; C24 -2.61 1.13 5.27; C25 -4.07 1.11 5.59; H26 -4.60 2.01 5.24; H27 -4.53 0.23 5.11; H28 -4.21 0.99 6.68; O29 -1.88 0.29 5.86; C30 4.10 -0.33 6.29; H31 4.33 -1.03 5.46; H32 4.73 -0.56 7.15; H33 4.33 0.68 5.91; C34 2.64 -0.43 6.62; O35 1.84 0.02 5.71; C36 2.20 -0.99 7.83; H37 2.96 -1.33 8.54; C38 0.85 -1.12 8.19; C39 0.46 -1.70 9.51; H40 -0.16 -0.99 10.07; H41 1.33 -1.97 10.12; H42 -0.15 -2.60 9.35; O43 -0.14 -0.77 7.44; Si(l) 0.00 -3.83 2.55; Si(l) 0.06 -0.36 2.80; Si(l) -3.25 -2.12 2.50; Si(l) -0.07 3.31 2.49; Si(l) -3.05 1.70 2.48"}, "notes": ["Co(acac)3* is bound differently on the clean face (C to 1 Si; C to 1 Co; O to 1 Si), so the two faces' values are of unlike states."], "run_times": ["a search for a fragment's layers with the learned potential PET-MAD (179 atoms): 16,302 s on 16 vCPUs (Intel Xeon).", "anneals by molecular dynamics, and relaxations with a learned potential, and not DFT (168 atoms): 153 s on one shared H100.", "relaxations with a learned potential, and not DFT, 2 runs (168 to 211 atoms): 1 to 66 s each on one shared H100.", "rev-vdW-DF2 relaxation of a slab in our DFT code, 7 runs (168 to 211 atoms): 102 to 1,572 s each on 16 vCPUs (AMD EPYC, Intel Xeon).", "rev-vdW-DF2 single point on a slab in our DFT code, with a search for lower electronic states, 2 runs (168 atoms): 65 to 819 s each on 16 vCPUs (AMD EPYC).", "a search for a fragment's poses with the learned potential PET-MAD (211 atoms): 2,442 s on 16 vCPUs (AMD EPYC).", "a run of our DFT code that needed more memory (168 atoms): 401 s on 16 vCPUs (AMD EPYC).", "rev-vdW-DF2 single point on a slab in our DFT code, with a search for lower electronic states, 2 runs (168 to 211 atoms): 409 to 520 s each on 32 vCPUs (AMD EPYC).", "r²SCAN+rVV10 single point on a slab in our DFT code, with a search for lower electronic states (168 atoms): 782 s on 16 vCPUs (Intel Xeon).", "optB88-vdW single point on a slab in our DFT code, with a search for lower electronic states (168 atoms): 261 s on 16 vCPUs (Intel Xeon).", "RPBE single point on a slab in our DFT code, with a search for lower electronic states (168 atoms): 243 s on 16 vCPUs (Intel Xeon).", "rev-vdW-DF2 force constants of an adsorbate by finite differences in our DFT code, 8 runs (211 atoms): 1,747 to 5,637 s each on 16 vCPUs (AMD EPYC, Intel Xeon).", "r²SCAN+rVV10 single point on a slab in our DFT code, with a search for lower electronic states (211 atoms): 3,193 s on 32 vCPUs (Intel Xeon).", "optB88-vdW single point on a slab in our DFT code, with a search for lower electronic states (211 atoms): 730 s on 32 vCPUs (Intel Xeon).", "RPBE single point on a slab in our DFT code, with a search for lower electronic states (211 atoms): 398 s on 32 vCPUs (AMD EPYC)."]}